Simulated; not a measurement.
{"formula": "ScHfPd3", "space_group": "C2/m", "property": "electric field gradients and quadrupole couplings", "method": {"name": "r²SCAN", "program": "our DFT code", "known_error": "In our tests on 74 crystals, 83 quadrupole couplings of various elements lay typically 10% from the measured ones, and within 25% four times in five, though small ones can be far off."}, "notes": ["The gradients are for atoms at rest. Vzz is the tensor's principal value of largest size. A coupling is the size of eQVzz/h, for the isotope's tabulated quadrupole moment Q (Stone, IAEA, INDC(NDS)-0833, 2021). A site's number counts its element's sites in the structure's order.", "Spin–orbit coupling is left out, which can move the gradients at and beside Hf. In our tests it moved some heavy elements' by next to nothing, and Bi's in Bi₂Se₃ by over half."], "caution": "Some of these results are doubtful; see the notes after them.", "values": {"sites": {"Sc": {"Vzz_1e21_V_per_m2": 1.3, "asymmetry": 0.11, "Vzz_axis": "along a", "isotope": "45Sc", "quadrupole_coupling_size_MHz": 6.9, "highest_NQR_line_MHz": 1.48}, "Hf": {"Vzz_1e21_V_per_m2": 5.92, "asymmetry": 0.01, "isotope": "177Hf", "quadrupole_coupling_size_MHz": 483, "highest_NQR_line_MHz": 103}, "Pd1": {"Vzz_1e21_V_per_m2": -4.48, "asymmetry": 0.32, "isotope": "105Pd", "quadrupole_coupling_size_MHz": 71.5, "highest_NQR_line_MHz": 21.0}, "Pd2": {"Vzz_1e21_V_per_m2": -15.0, "asymmetry": 0.32, "isotope": "105Pd", "quadrupole_coupling_size_MHz": 239, "highest_NQR_line_MHz": 70.3}, "Pd3": {"Vzz_1e21_V_per_m2": -4.07, "asymmetry": 0.39, "isotope": "105Pd", "quadrupole_coupling_size_MHz": 64.9, "highest_NQR_line_MHz": 18.9}}}, "structure": {"cell": {"a": 9.601, "b": 3.913, "c": 9.16, "beta": 92.89}, "sites": [["Sc", "4i", 0.1433, 0, 0.0754], ["Hf", "4i", 0.3551, 0, 0.4206], ["Pd", "4i", 0.0578, 0, 0.3626], ["Pd", "4i", 0.2514, 0, 0.7491], ["Pd", "4i", 0.4424, 0, 0.1408]], "relaxed_in": "r²SCAN", "starting_structure": "a calculated one from the Alexandria database"}, "ground_state": {"method": "r²SCAN", "program": "our DFT code", "energy_above_hull_meV_per_atom": 74, "magnetic_order": "none"}, "notes_on_the_results": {"notes": ["The gradient at Pd1, Pd2 and Pd3 is what is left of large parts that cancel. In our repeats of gradients over 0.3 × 10²¹ V/m² that passed our other checks, our DFT code's and VASP's sizes differed by over a quarter at 3 of 36 sites of Pd and 12 of 55 of Pt.", "At Hf, Pd1, Pd2 and Pd3, a coarser mesh of k-points may change the gradient by up to a quarter, or by 0.04 × 10²¹ V/m² where it is small."]}, "run_times": {"this_property": ["Our DFT code, r²SCAN single point with electric field gradients, 2 runs (10 atoms): 16 s (1,176 k-points) and 74 s (2,430 k-points) on 16 vCPUs."]}}